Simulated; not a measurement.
{"formula": "CeFeRhSi2", "space_group": "I-4m2", "property": "relaxed structure and formation energy", "method": {"name": "r²SCAN", "program": "dft", "known_error": "On magnetic metals in our tests, it missed measured formation enthalpies by 0.08 eV per atom and volumes by 2% on average. Its competing phases and elements may have used any of our builds. Put on one zero, their energies agreed within 0.13 meV per atom in nine of ten, but about one magnetic run in fifty ended in another state."}, "notes": ["A learned potential took the relaxation's first steps, and DFT finished it. No distortion of lower symmetry was looked for, except any that an order of spins or orbitals brings, so the crystal may be unstable against one.", "The hull is built from a list of measured and predicted phases of these elements, in the same method. Most of those were relaxed by a learned potential and then loosely by DFT, which in a few left the potential's cell as it was.", "In our tests the cohesive energies of 22 transition metals missed by 0.4 eV per atom on average, and a compound carries its elements' errors in proportion.", "The states at the Fermi level are averaged over about 0.1 eV.", "Our list of phases has no other structure of this formula, so none was compared.", "r²SCAN leaves the 4f electron of trivalent Ce at the Fermi level, which can make an insulator a metal. A partly filled 4f shell has several states in r²SCAN, and a calculation can end in one that is up to 0.1 eV per atom above the lowest. r²SCAN puts the magnetic metals Cr, Fe and Co too low in energy beside many of their compounds, so one that has been made can seem unstable, most of all where that element is among its competing phases. In our tests, the formation energies of CoSb, Co₂P, Zr₂Co, HfCo₂, FeGe, FeSi and Cr₃Si lay about 0.1 to 0.2 eV per atom above measured ones, but those of Pt's alloys with Cr or Fe (CrPt₃, FePt, FePt₃ and Fe₃Pt) lay about as far below.", "r²SCAN can give a metal moments that are too large, or that the real one lacks, and can choose the wrong order.", "The moment on Ce is the spin alone, without the orbital moment, which opposes the spin and is usually larger."], "caution": "Some of these results are doubtful; see the notes after them.", "values": {"formation_energy_eV_per_atom": -0.804, "energy_above_hull_meV_per_atom": 15, "cohesive_energy_eV_per_atom": 5.49, "band_gap_eV": 0.0, "states_at_fermi_level_per_eV_per_atom": 0.67, "unenhanced_sommerfeld_coefficient_mJ_per_K2_per_mol_of_atoms": 1.57, "density_g_per_cm3": 7.19, "volume_Å3_per_atom": 16.41, "magnetic_order": "antiferromagnetic", "kind_of_order_is_decided_in_this_method": true, "net_moment_μB_per_formula_unit": 0.0, "dimensions_of_bonding": 3, "is_polar": false, "nearest_neighbours_Å": {"Fe–Si": 2.36, "Rh–Si": 2.36, "Ce–Si": 3.16}, "neighbours": {"Ce": "8 Si at 3.16 Å, 4 Fe at 3.20 Å and 4 Rh at 3.20 Å [2 more Si at 3.64 Å]", "Fe": "4 Si at 2.36 Å, 4 Rh at 2.89 Å and 4 Ce at 3.20 Å", "Rh": "4 Si at 2.36 Å, 4 Fe at 2.89 Å and 4 Ce at 3.20 Å", "Si": "2 Fe at 2.36 Å, 2 Rh at 2.36 Å, 1 Si at 2.56 Å and 4 Ce at 3.16 Å [1 more Ce at 3.64 Å]"}, "lowest_mixture_of_other_formulas": [{"formula": "CeFe2Si2", "space_group": "I4/mmm", "share_of_atoms": 0.5, "formation_energy_eV_per_atom": -0.51, "structure_is_from": "our own calculations"}, {"formula": "CeRh2Si2", "space_group": "I4/mmm", "share_of_atoms": 0.5, "formation_energy_eV_per_atom": -1.126, "structure_is_from": "the Materials Project"}], "energy_above_that_mixture_meV_per_atom": 15}, "structure": {"cell": {"a": 4.081, "c": 9.849}, "sites": [["Ce", "2a", 0, 0, 0], ["Fe", "2c", 0, 0.5, 0.25], ["Rh", "2d", 0, 0.5, 0.75], ["Si", "4e", 0, 0, 0.3699]], "relaxed_in": "r²SCAN", "before_relaxation": {"source": "a calculated one, made by putting other elements into a structure from the Materials Project or the Crystallography Open Database and relaxing it with the learned potential PET-OMat", "space_group": "I-4m2", "cell": {"a": 4.052, "c": 9.867}, "sites": [["Ce", "2a", 0, 0, 0], ["Fe", "2c", 0, 0.5, 0.25], ["Rh", "2d", 0, 0.5, 0.75], ["Si", "4e", 0, 0, 0.3709]]}}, "notes_on_the_results": {"notes": ["The formation energy is relative to fcc Ce, ferromagnetic bcc Fe, fcc Rh and diamond Si.", "In its magnetic order, a distortion strains the crystal by up to 0.3% and shifts atoms by up to 0.02 Å, which is averaged out in the structure that is given."]}, "run_times": {"relaxation_and_ground_state": ["The learned potential PET-OMat, first guess at the structure, which DFT may not use (5 atoms): 8 s on 4 vCPUs (Intel Xeon).", "r²SCAN single point, 3 runs (5 atoms, spin-polarised): from 48 s (400 k-points, light settings) to 3.1 min (1,125 k-points) on 4 vCPUs (Intel Xeon), summing to 4.9 min.", "r²SCAN relaxation, 2 runs (5 atoms, spin-polarised, 6 steps): 28 s (400 k-points) and 35 s (512 k-points) on 4 vCPUs (Intel Xeon).", "r²SCAN relaxation, 4 runs (10 atoms, spin-polarised): from 29 s (240 k-points, 6 steps) to 2.4 min (576 k-points, 6 steps) on 16 vCPUs (Intel Xeon), summing to 5.8 min.", "r²SCAN single point, 14 runs: from 6 s (5 atoms, 400 k-points, light settings) to 45 s (5 atoms, 1,125 k-points, spin-polarised) on 4 vCPUs (Intel Xeon), summing to 4.9 min.", "r²SCAN single point, 7 runs (10 atoms, spin-polarised): from 12 s (256 k-points, light settings) to 51 s (576 k-points) on 16 vCPUs (Intel Xeon), summing to 2.9 min.", "r²SCAN single point with band energies (10 atoms, 576 k-points, bands at 420 k-points, spin-polarised): 72 s on 16 vCPUs (Intel Xeon).", "Together these used 3.4 vCPU-hours."]}}